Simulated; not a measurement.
{"material": "Pm-3m ZrRu(100) on R-3m HgIn(01-12)", "family": "joints between two conductors", "design": {"substrate": "HgIn", "film": "ZrRu", "fit": 1}, "method": "One abrupt interface between two stoichiometric slabs in vacuum, at 0 K, with the film strained to the substrate. Indices are on the axes of each space group's standard setting. Each crystal was relaxed beforehand in r²SCAN+rVV10 in VASP. The learned potential PET-MAD ranked its faces and endings, and with D3 chose the arrangement, and but for magnetic metals and some other magnets set the film's thinning and inner displacements and each slab's far face, which DFT holds as they are. r²SCAN+rVV10 in our DFT code (PAW, 480 eV, dipole correction) relaxed up to 6 Å on each side of the interface, and the same atoms of each slab alone, for up to three pairs of endings. The values are those of the pair with the highest work of separation less the cost of its two cuts, which is the potential's less what the bare slabs gain in DFT.", "check_against_measurements": {"summary": "The works were compared with published values for 30 pairs. The 6 pairs of solid elements, whose values rest on estimated surface energies, were 0.27 J/m² off (root mean square), but the 24 of a metal on a carbide, nitride or boride, mostly measured as liquid drops and then raised by 28% (the median by which the solid metals' calculated surface energies exceed their liquids' measured surface tensions), were 1.3 J/m² too high on average, and their differences hardly beat predicting none (1.15 against 1.26 J/m²). The work functions of 41 faces, nearly all of elements, were 0.31 eV off, and 0.11 eV too low on average. Works between other compounds, and the distance, are unchecked. About a fifth of the library was added after this comparison: most of its magnets, ordered alloys and semimetals, every crystal of over 24 atoms, and those with Pr, Nd or a noble gas.", "properties": {"work of separation": {"bar": "missed, with an error in a change of 1.18 J/m², against a bar of 0.45 and 1.44 for predicting no change", "least_change_taken_as_resolved": "1.45 J/m²"}, "contact potential": {"bar": "missed, with an error in a change of 0.41 eV, against a bar of 0.30 and 0.82 for predicting no change", "least_change_taken_as_resolved": "0.45 eV"}}}, "warnings": ["Nothing tests how far the two crystals would react in time, or whether this interface could be grown. Other faces, endings or oxygen contents can give very different values."], "caution": "Some of these results are doubtful; see the notes after them.", "substrate": {"formula": "HgIn", "space_group": "R-3m", "lattice_lengths_A": [3.67, 3.67, 12.975], "face": "(01-12)", "cells_in_the_ending": 1, "outer_planes_before_relaxing": "HgIn, HgIn at 2.9 Å", "on_the_relaxed_bare_face": "each element's outermost atom lies at a depth of 0.0 Å for Hg and 0.3 Å for In", "bare_work_function_eV": 3.97}, "film": {"formula": "ZrRu", "space_group": "Pm-3m", "lattice_lengths_A": [3.254, 3.254, 3.254], "face": "(100)", "cells_in_the_ending": 1, "outer_planes_before_relaxing": "Ru, Zr at 1.6 Å", "on_the_relaxed_bare_face": "each element's outermost atom lies at a depth of 0.0 Å for Ru and 1.3 Å for Zr", "note": "The lattice lengths are the unstrained crystal's, and the bare levels the strained film's.", "bare_work_function_eV": 4.02}, "fit": "10 cells of ZrRu(100) on 6 of HgIn(01-12), with [012] along [2-1-10], in 106.0 Å² and 140 atoms; the film is strained by +0.9% and −0.7% in the plane and +0.1% along its normal", "values": {"work_of_separation_J_per_m2": 3.1, "shortest_distance_across_A": 2.73, "contact_potential_eV": 0.04}, "standard_errors": {}, "definitions": {"work_of_separation_J_per_m2": "The energy to part the interface into two relaxed slabs, with the film still strained.", "shortest_distance_across_A": "The shortest distance between an atom of the substrate and one of the film.", "contact_potential_eV": "The film's work function less the substrate's, on the bare faces that join."}, "search": ["the learned potential PET-MAD, with D3's dispersion, relaxed 32 placings of 2 pairs of endings, and has a work of separation of 3.26 J/m² for this one", "HgIn ends, before relaxing and in one cell of its face, in HgIn, HgIn at 2.9 Å", "ZrRu ends, before relaxing and in one cell of its face, in Ru, Zr at 1.6 Å"], "other_endings": ["in the same DFT with ZrRu ending in Zr, Ru at 1.6 Å, which ranks 0.44 J/m² behind: contact potential +0.23 eV and work of separation 2.54 J/m², with a bare work function of 4.20 eV for ZrRu and Zr–Hg nearest across (its joined cell's furthest atom, of Hg, moved 2.46 Å; less sure, for a rearranged joined cell and a slab that may have changed form)"], "bonding": "shortest distance across 2.73 Å (Ru–In, the film's atom first); contacts within 1.17 times their covalent radii and 0.7 Å of both atoms' shortest: Ru–In 22.6 per nm² at 2.73–2.91 Å, Ru–Hg 16.0 per nm² at 2.76–3.23 Å, Zr–In 5.7 per nm² at 3.08–3.19 Å, Zr–Hg 3.8 per nm² at 3.15–3.24 Å", "structure": {"cell_A": [[7.34, 0.0, 0.0], [0.0, 14.448, 0.0], [0.0, 0.0, 38.4]], "symbols": "Hg In Hg In Hg In Hg In Hg In Hg In Hg In Hg In Hg In Hg In Hg In Hg In Hg In Hg In Hg In Hg In Hg In Hg In Hg In Hg In Hg In Hg In Hg In Hg In Hg In Hg In Hg In Hg In Hg In Hg In Zr Ru Zr Ru Zr Ru Zr Ru Zr Ru Zr Ru Zr Ru Zr Ru Zr Ru Zr Ru Zr Ru Zr Ru Zr Ru Zr Ru Zr Ru Zr Ru Zr Ru Zr Ru Zr Ru Zr Ru Zr Ru Zr Ru Zr Ru Zr Ru Zr Ru Zr Ru Zr Ru Zr Ru Zr Ru Zr Ru Zr Ru Zr Ru Zr Ru Zr Ru Zr Ru Zr Ru Zr Ru Zr Ru Zr Ru Zr Ru", "substrate_atoms": 60, "positions_from_the_learned_potential_A": [[0.01, 4.58, 6.86], [1.85, 2.18, 7.18], [1.82, 0.67, 9.83], [7.33, 3.11, 9.91], [0.0, 2.02, 12.67], [1.84, 4.43, 12.67], [2.71, 3.51, 16.18], [0.3, 2.1, 15.46], [0.87, 14.03, 16.79], [3.01, 0.48, 18.68], [0.01, 9.4, 6.86], [1.85, 6.99, 7.18], [1.82, 5.49, 9.83], [7.33, 7.92, 9.91], [0.0, 6.84, 12.67], [1.84, 9.24, 12.67], [1.97, 8.56, 15.82], [0.79, 5.55, 15.35], [1.49, 4.91, 18.53], [3.0, 7.7, 18.62], [0.01, 14.21, 6.86], [1.85, 11.81, 7.18], [1.82, 10.3, 9.83], [7.33, 12.74, 9.91], [0.0, 11.65, 12.67], [1.84, 14.06, 12.67], [2.81, 12.13, 15.65], [0.18, 10.77, 15.51], [0.09, 9.19, 18.55], [1.59, 11.88, 18.63], [3.68, 4.58, 6.86], [5.52, 2.18, 7.18], [5.49, 0.67, 9.83], [3.66, 3.11, 9.91], [3.67, 2.02, 12.67], [5.5, 4.43, 12.67], [5.57, 4.11, 15.64], [3.13, 0.69, 15.19], [5.23, 1.26, 16.96], [0.15, 2.06, 18.67], [3.68, 9.4, 6.86], [5.52, 6.99, 7.18], [5.49, 5.49, 9.83], [3.66, 7.92, 9.91], [3.67, 6.84, 12.67], [5.5, 9.24, 12.67], [6.41, 7.72, 16.11], [3.85, 6.42, 15.57], [4.47, 3.56, 18.58], [5.96, 6.26, 18.66], [3.68, 14.21, 6.86], [5.52, 11.81, 7.18], [5.49, 10.3, 9.83], [3.66, 12.74, 9.91], [3.67, 11.65, 12.67], [5.5, 14.06, 12.67], [5.69, 13.09, 15.46], [4.59, 9.9, 15.57], [4.49, 10.54, 18.5], [5.91, 13.3, 18.62], [1.56, 4.83, 31.54], [3.76, 5.55, 29.99], [1.56, 4.83, 28.29], [3.76, 5.55, 26.67], [1.56, 4.82, 25.02], [3.76, 5.54, 23.46], [1.55, 4.83, 21.72], [3.76, 5.59, 20.31], [3.03, 7.72, 31.54], [5.23, 8.43, 29.99], [3.03, 7.72, 28.29], [5.23, 8.44, 26.67], [3.02, 7.72, 25.03], [5.22, 8.44, 23.45], [3.02, 7.71, 21.77], [5.21, 8.41, 20.29], [5.96, 6.28, 31.54], [0.82, 6.99, 29.99], [5.96, 6.27, 28.29], [0.82, 6.99, 26.67], [5.96, 6.27, 25.04], [0.82, 6.99, 23.46], [5.95, 6.28, 21.78], [0.82, 6.99, 20.3], [1.56, 12.06, 31.54], [3.76, 12.77, 29.99], [1.56, 12.05, 28.29], [3.76, 12.77, 26.67], [1.56, 12.05, 25.02], [3.76, 12.77, 23.44], [1.55, 12.04, 21.75], [3.74, 12.75, 20.26], [4.49, 10.61, 31.54], [6.69, 11.32, 29.99], [4.5, 10.61, 28.29], [6.69, 11.33, 26.67], [4.49, 10.61, 25.01], [6.69, 11.32, 23.45], [4.49, 10.59, 21.71], [6.7, 11.31, 20.3], [0.09, 9.17, 31.54], [2.29, 9.88, 29.99], [0.09, 9.16, 28.29], [2.29, 9.88, 26.67], [0.09, 9.16, 25.02], [2.29, 9.88, 23.45], [0.09, 9.15, 21.72], [2.3, 9.85, 20.3], [3.03, 0.5, 31.54], [5.23, 1.21, 29.99], [3.03, 0.49, 28.29], [5.23, 1.21, 26.67], [3.03, 0.49, 25.02], [5.23, 1.21, 23.42], [3.03, 0.48, 21.75], [5.25, 1.18, 20.17], [5.96, 13.5, 31.54], [0.82, 14.21, 29.99], [5.96, 13.5, 28.29], [0.82, 14.22, 26.67], [5.96, 13.49, 25.02], [0.82, 14.21, 23.43], [5.96, 13.48, 21.73], [0.82, 14.18, 20.17], [4.49, 3.39, 31.54], [6.69, 4.1, 29.99], [4.5, 3.38, 28.29], [6.69, 4.1, 26.67], [4.49, 3.38, 25.01], [6.69, 4.09, 23.45], [4.5, 3.38, 21.71], [6.69, 4.12, 20.3], [0.09, 1.94, 31.54], [2.29, 2.66, 29.99], [0.09, 1.94, 28.29], [2.29, 2.66, 26.67], [0.09, 1.94, 25.02], [2.29, 2.65, 23.44], [0.09, 1.92, 21.74], [2.28, 2.65, 20.27]], "relaxed_positions_A": [[0.01, 4.58, 6.86], [1.85, 2.18, 7.18], [1.82, 0.67, 9.83], [7.33, 3.11, 9.91], [0.0, 2.02, 12.67], [1.84, 4.43, 12.67], [2.73, 3.47, 16.11], [0.3, 2.08, 15.43], [0.84, 14.03, 16.79], [3.02, 0.48, 18.67], [0.01, 9.4, 6.86], [1.85, 6.99, 7.18], [1.82, 5.49, 9.83], [7.33, 7.92, 9.91], [0.0, 6.84, 12.67], [1.84, 9.24, 12.67], [1.88, 8.55, 15.78], [0.75, 5.51, 15.36], [1.51, 4.89, 18.51], [2.99, 7.72, 18.59], [0.01, 14.21, 6.86], [1.85, 11.81, 7.18], [1.82, 10.3, 9.83], [7.33, 12.74, 9.91], [0.0, 11.65, 12.67], [1.84, 14.06, 12.67], [2.77, 12.14, 15.59], [0.14, 10.86, 15.56], [0.09, 9.19, 18.53], [1.63, 11.89, 18.62], [3.68, 4.58, 6.86], [5.52, 2.18, 7.18], [5.49, 0.67, 9.83], [3.66, 3.11, 9.91], [3.67, 2.02, 12.67], [5.5, 4.43, 12.67], [5.54, 4.09, 15.63], [3.19, 0.63, 15.17], [5.25, 1.29, 16.99], [0.16, 2.06, 18.66], [3.68, 9.4, 6.86], [5.52, 6.99, 7.18], [5.49, 5.49, 9.83], [3.66, 7.92, 9.91], [3.67, 6.84, 12.67], [5.5, 9.24, 12.67], [6.39, 7.74, 16.05], [3.81, 6.42, 15.59], [4.44, 3.59, 18.57], [5.98, 6.28, 18.62], [3.68, 14.21, 6.86], [5.52, 11.81, 7.18], [5.49, 10.3, 9.83], [3.66, 12.74, 9.91], [3.67, 11.65, 12.67], [5.5, 14.06, 12.67], [5.62, 13.09, 15.45], [4.52, 9.89, 15.55], [4.5, 10.54, 18.49], [5.89, 13.3, 18.61], [1.56, 4.83, 31.51], [3.76, 5.54, 29.96], [1.56, 4.83, 28.27], [3.76, 5.55, 26.65], [1.56, 4.82, 25.01], [3.76, 5.54, 23.45], [1.56, 4.83, 21.73], [3.76, 5.61, 20.32], [3.03, 7.72, 31.51], [5.23, 8.43, 29.96], [3.03, 7.72, 28.27], [5.23, 8.44, 26.65], [3.02, 7.71, 25.03], [5.23, 8.44, 23.45], [3.03, 7.72, 21.78], [5.22, 8.42, 20.3], [5.97, 6.27, 31.51], [0.82, 6.99, 29.96], [5.97, 6.27, 28.27], [0.82, 6.99, 26.65], [5.96, 6.27, 25.03], [0.82, 6.99, 23.45], [5.96, 6.28, 21.78], [0.82, 7.0, 20.31], [1.56, 12.05, 31.51], [3.76, 12.77, 29.96], [1.56, 12.05, 28.27], [3.76, 12.77, 26.65], [1.56, 12.05, 25.02], [3.76, 12.77, 23.44], [1.55, 12.04, 21.76], [3.74, 12.76, 20.28], [4.5, 10.61, 31.51], [6.7, 11.32, 29.96], [4.5, 10.61, 28.27], [6.7, 11.32, 26.65], [4.49, 10.6, 25.01], [6.7, 11.33, 23.44], [4.5, 10.59, 21.73], [6.72, 11.32, 20.31], [0.09, 9.16, 31.51], [2.29, 9.88, 29.96], [0.1, 9.16, 28.27], [2.29, 9.88, 26.65], [0.09, 9.16, 25.01], [2.29, 9.88, 23.45], [0.09, 9.15, 21.73], [2.3, 9.85, 20.32], [3.03, 0.49, 31.51], [5.23, 1.21, 29.96], [3.03, 0.49, 28.27], [5.23, 1.21, 26.65], [3.03, 0.49, 25.02], [5.23, 1.21, 23.43], [3.03, 0.49, 21.75], [5.25, 1.19, 20.21], [5.97, 13.5, 31.51], [0.82, 14.21, 29.96], [5.97, 13.5, 28.27], [0.82, 14.21, 26.65], [5.96, 13.49, 25.01], [0.82, 14.21, 23.43], [5.96, 13.49, 21.74], [0.81, 14.19, 20.21], [4.5, 3.38, 31.51], [6.7, 4.1, 29.96], [4.5, 3.38, 28.27], [6.7, 4.1, 26.65], [4.49, 3.38, 25.01], [6.7, 4.1, 23.44], [4.5, 3.38, 21.71], [6.69, 4.13, 20.32], [0.09, 1.94, 31.51], [2.29, 2.65, 29.96], [0.1, 1.94, 28.27], [2.29, 2.66, 26.65], [0.09, 1.93, 25.02], [2.29, 2.65, 23.44], [0.09, 1.93, 21.75], [2.3, 2.64, 20.3]], "largest_force_eV_per_A": 0.013}, "notes_on_the_results": {"warnings": ["The joined cell has rearranged, moving an atom of Hg in HgIn by 2.5 Å, and another search could end elsewhere.", "In the joined cell, through much of the slab of HgIn, some distances between neighbours have changed by about 0.6 Å beyond any strain, so it may no longer have the structure that is named."]}, "run_times": ["structure search with the learned potential PET-MAD and D3 (140 atoms): 372 s on 16 vCPUs (AMD EPYC).", "r²SCAN+rVV10 relaxation of a slab in our DFT code, 5 runs (60 to 140 atoms): 111 to 533 s each on 16 vCPUs (AMD EPYC, Intel Xeon).", "r²SCAN+rVV10 single point of a slab in our DFT code, 5 runs (60 to 140 atoms): 73 to 308 s each on 16 vCPUs (AMD EPYC, Intel Xeon)."]}